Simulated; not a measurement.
{"formula": "CaPu2Br6", "space_group": "C2/m", "property": "Bader charges", "method": {"name": "r²SCAN+rVV10, with Bader's analysis of the density", "program": "our DFT code", "known_error": "In our tests on over 100 crystals, our DFT code's and VASP's mean charges of an element differed by 0.01 e in the median, and by about 0.3 e at most, in perchlorates, where our DFT code's match a calculation with all the electrons."}, "notes": ["A Bader charge is not an oxidation state: in a salt it's usually smaller, and in an alloy it also counts how the atoms share the space.", "Our own script averages the atoms' charges, and gives any maximum of the density on a bond between two like atoms of a non-metal or metalloid to those atoms.", "The values leave out spin–orbit coupling.", "The remaining notes are on the crystal's structure and ground state.", "A partly filled 5f shell has several states in r²SCAN, and a calculation can end in one that is up to 0.1 eV per atom above the lowest, with another gap and another ranking of the magnetic orders. In our tests, r²SCAN put plutonium's dihalides, Pu₂Cl₅ and Pu₂Br₅ 50 to 150 meV per atom below mixtures of the metal and the trihalide. That is doubtful, since a study of the phase diagram of Pu and PuCl₃ found no lower chloride (Los Alamos report LADC-5728).", "r²SCAN puts the filled 5f levels of plutonium too high and the empty ones too low, so the real gap may be much wider than r²SCAN's, as it was by 1.5 to 2 eV in our tests of three dioxides.", "With spin–orbit coupling a gap in r²SCAN+rVV10 is usually too narrow, so it needn't be nearer the real one than the gap without.", "r²SCAN+rVV10 can choose the wrong magnetic order, or give one to a crystal that really has none."], "caution": "The crystal's structure or ground state is in some doubt; see the notes after the results.", "structure": {"cell": {"a": 17.324, "b": 4.303, "c": 7.735, "beta": 89.36}, "sites": [["Ca", "2a", 0, 0, 0], ["Pu", "4i", 0.3047, 0, 0.7261], ["Br", "4i", 0.1663, 0, -0.0047], ["Br", "4i", 0.1558, 0, 0.526], ["Br", "4i", 0.4831, 0, 0.7537]], "relaxed_in": "r²SCAN+rVV10", "starting_structure": "a calculated one from the Alexandria database"}, "values": {"mean_charges_e": {"Ca": 1.56, "Pu": 1.5, "Br": -0.76}, "mean_basin_volumes_Å3": {"Ca": 13.8, "Pu": 24.6, "Br": 37.4}}, "ground_state": {"method": "r²SCAN+rVV10", "program": "our DFT code", "energy_above_hull_meV_per_atom": 12, "magnetic_order": "ferromagnetic", "kind_of_order_is_decided_in_this_method": false}, "notes_on_the_results": {"notes": ["The remaining notes are on the crystal's structure and ground state.", "The crystal's relaxation moved far from the starting structure.", "The crystal's strongest bonds, judged by their lengths, formed layers before its relaxation, and now form a three-dimensional network.", "The ground state's moments on plutonium are the spins alone, without the orbital moments that spin–orbit coupling brings. The real moments on plutonium, and their order, may be quite different, or they may vanish.", "The magnetic order is undecided, since the lowest states are too close to rank with confidence.", "The gap depends on the order: in r²SCAN+rVV10 and on the same k-points, another state, with opposed spins and no net moment, has a gap that is 0.05 eV wider."]}, "run_times": {"this_property": ["Our DFT code, r²SCAN+rVV10 single point with Bader charges (9 atoms, 160 k-points, spin-polarised): 66 s on 16 vCPUs (Intel Xeon)."]}}